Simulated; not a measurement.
{"material": "amorphous SiO₂/largely crystalline HfO₂ with an oxide layer of 50% Al and 50% Mg, at 3.6×10¹⁴ cations/cm²", "family": "thinner and thicker dipole layers between amorphous silica and largely crystalline hafnia", "design": {"dopant": "Mg", "codopant": "Al", "share": 50, "cations": 4}, "added_cations_1e14_per_cm2": {"Al": 1.81, "Mg": 1.81}, "method": "Learned potentials made this structure. NEP89 quenched the two films, and PET-MAD relaxed them, and then, with every mass set to 25 u, melted the middle of the stack at 5000 K, held it at 3200 K for 4.5 ps, cooled it to 1400 K in 9 ps and then to 100 K, and relaxed it. r²SCAN at 500 eV (PAW, Γ point, dipole correction) then relaxed it for up to 12 steps, towards 0.12 eV/Å. Atoms tagged 0 stayed where the potentials put them, and those tagged 2 moved as one body. The undoped stacks' and crystalline oxides' values were calculated beforehand in the DFT code, with the same PAW files. A threshold shift is the vacuum step of a blank, which is the same stack with a layer of HfO₂, less this stack's. The blank's layer has as many cations as this one. What HSE06 adds to the blank is taken from a blank with eight. No cell was tested for whether bonds still join the silica to the hafnia.", "check_against_measurements": "At this dose the method failed its check. With La, Al and Y, mean shifts from the blank were 0.165 V off, where predicting no shift gives 0.166, though the three came out in the measured order. From the stack with no layer, which wasn't the check's zero, they were 0.05 V off. The measured values were interpolated or scaled from other doses, and the other elements and quantities are unchecked at this one. Measured with Al alone, in other stacks: +40 mV for each 10¹⁴/cm² (Suarez-Segovia et al., IEEE Electron Device Letters), and +0.12 V for 0.56 nm of its oxide (Zheng et al., IEEE Transactions on Electron Devices, 2022). Measured with Mg alone, in other stacks: −0.2 V (Ritzenthaler et al., ICICDT 2015) and −0.5 V (Sato et al., VLSI Symposium 2008), both at unknown doses.", "limits": "There is no silicon channel, gate metal or fixed charge, and the layer was put at the interface by hand. The potentials have no explicit long-range electrostatics. PET-MAD's energies favour large dipoles more than r²SCAN's do, so it probably exaggerates differences between layers. The slab's free faces can set its gap. The melt's height is fixed by an assumed volume for each oxide, which the added thickness mostly repeats.", "note": "This is one small glass. Its step scatters from glass to glass by 0.6 to 1.2 V, depending on the layer, so only the mean of many is a prediction. A state's shares are as the DFT code divides it among the atoms, and another division would give other shares.", "zero_of_the_shifts": "The blank only adds HfO₂ to HfO₂, which should shift nothing, yet its vacuum step lies 0.21 ± 0.05 V from that of the stack with no layer, for an unknown cause. So the zero of these shifts is unsure by about that much, and those from the blank were mostly more negative than the measured ones. This layer's mean shift is negative from the blank and positive from the stack with no layer, so the calculation doesn't show which way it moves a threshold.", "threshold_shift_of_all_cells_V": {"mean": -0.054, "standard_error": 0.075, "cells": 126, "mean_from_the_stack_with_no_layer": 0.156}, "r2SCAN": {"vacuum_step_hafnia_less_silica_eV": -0.406, "slab_gap_eV": 4.097, "highest_filled_state_shares": {"O": 0.95, "Si": 0.0, "Hf": 0.05, "Al": 0.0, "Mg": 0.0}, "lowest_empty_state_shares": {"O": 0.59, "Si": 0.11, "Hf": 0.23, "Al": 0.02, "Mg": 0.05}, "threshold_shift_V": -1.841, "largest_force_left_eV_per_angstrom": 0.115, "dopants": {"Al": {"effective_coordination_number": 3.96, "oxygen_bond_angstrom": 1.758, "share_of_its_oxygens_on_Si": 0.5, "share_of_its_oxygens_on_Hf": 0.75}, "Mg": {"effective_coordination_number": 4.44, "oxygen_bond_angstrom": 2.037, "share_of_its_oxygens_on_Si": 0.75, "share_of_its_oxygens_on_Hf": 0.5}}, "Si_O_Si_bridges": 42, "oxygens_on_one_Si": 12, "O_O_bonds": 0}, "structure_from_the_learned_potentials": {"cell_angstrom": [10.5, 10.5, 27.0], "elements": "O O O O Si Si O Si Si Si Si O O Si O O O O Si O O O Si O O O Si Si O Si Si Si Si O O O O Si O O O Si O Si O O O O Si O O O O O O Si Si O Si O O O O O Si O O O O Si O O Hf O O O O O O O O O O O O O O Hf O Hf O Hf O O Hf O O O O O Hf Hf O Hf O O O O O Hf O Hf Hf Hf O Hf O Hf O Hf O O O O O O Hf Hf Hf O Hf O O O Hf Hf Hf O O O O Hf Hf O O O O Al Mg O Mg Al O", "tags": "111001101011111101001001001001000101011101111011100000110100111010100101112111121122211222112212121121212222222112221212121211122212112121121112111111111", "positions_angstrom": [[1.616, 3.324, 10.628], [1.764, 9.138, 14.863], [1.209, 6.061, 10.593], [1.158, 9.436, 7.079], [10.282, 9.322, 7.885], [5.297, 4.942, 12.248], [3.177, 0.783, 16.319], [3.871, 9.848, 6.393], [2.659, 5.699, 13.4], [7.702, 5.45, 6.345], [3.65, 0.308, 9.265], [3.454, 7.334, 10.059], [3.484, 4.127, 16.232], [6.408, 0.928, 14.254], [3.815, 9.319, 13.176], [1.231, 5.204, 13.956], [6.388, 6.367, 6.145], [0.389, 0.952, 11.304], [8.786, 3.986, 8.738], [4.925, 8.612, 6.223], [10.257, 4.475, 9.135], [4.45, 1.598, 8.715], [5.206, 7.167, 6.906], [9.141, 9.584, 11.572], [5.641, 7.363, 8.471], [8.546, 9.056, 5.305], [2.11, 7.359, 11.011], [4.771, 2.083, 7.201], [7.656, 3.997, 5.61], [1.237, 4.669, 9.728], [1.164, 9.407, 5.467], [3.706, 4.853, 7.801], [9.131, 0.048, 5.708], [4.694, 5.041, 9.082], [3.899, 6.18, 6.866], [8.028, 3.454, 10.064], [9.299, 10.493, 7.338], [7.552, 2.694, 11.405], [5.25, 0.882, 13.124], [3.698, 4.715, 12.562], [9.624, 7.906, 7.425], [0.099, 9.856, 10.963], [2.569, 7.053, 12.518], [7.688, 10.174, 11.988], [4.297, 10.274, 10.675], [0.422, 7.996, 5.059], [2.194, 0.933, 9.594], [5.611, 6.174, 11.111], [4.859, 6.561, 9.685], [3.931, 3.467, 6.97], [6.352, 2.299, 7.069], [4.395, 0.877, 6.158], [0.125, 0.099, 5.002], [2.744, 9.601, 5.208], [7.344, 1.089, 11.142], [1.796, 1.719, 10.954], [9.46, 7.758, 5.789], [1.325, 8.779, 11.224], [7.792, 2.586, 6.416], [8.871, 6.288, 5.569], [6.189, 3.587, 11.888], [2.861, 1.307, 12.128], [3.622, 8.351, 16.264], [8.246, 1.367, 5.426], [4.044, 0.135, 12.293], [8.867, 2.793, 7.627], [3.288, 6.476, 14.71], [2.251, 5.004, 8.5], [7.91, 5.144, 7.95], [0.16, 9.147, 14.565], [3.472, 9.816, 7.981], [10.408, 9.569, 9.413], [1.948, 2.665, 16.33], [6.317, 0.15, 15.675], [1.47, 9.534, 21.996], [8.475, 6.29, 18.356], [1.075, 7.412, 16.995], [8.979, 7.039, 16.009], [10.296, 7.77, 13.872], [6.712, 6.036, 21.998], [6.376, 7.854, 16.456], [8.533, 5.828, 13.101], [1.784, 7.784, 20.179], [9.528, 9.539, 21.946], [9.524, 6.043, 21.953], [8.952, 1.49, 15.896], [0.909, 2.411, 14.643], [5.565, 0.786, 21.567], [4.315, 4.294, 19.986], [8.157, 6.04, 20.476], [5.627, 9.693, 18.086], [4.682, 7.852, 17.902], [4.315, 0.786, 19.981], [7.04, 4.288, 20.183], [7.32, 6.089, 16.793], [7.039, 0.788, 20.182], [6.693, 2.474, 14.642], [4.271, 6.046, 21.944], [8.49, 4.464, 15.538], [3.211, 2.586, 18.324], [5.569, 4.288, 21.57], [4.402, 0.857, 17.887], [7.039, 7.788, 20.185], [4.682, 4.228, 17.867], [1.788, 0.786, 20.178], [9.567, 0.788, 19.992], [9.526, 2.538, 21.947], [6.714, 9.538, 21.998], [1.785, 4.29, 20.173], [2.903, 9.536, 20.462], [4.272, 9.539, 21.936], [9.632, 0.667, 17.817], [1.812, 9.678, 16.917], [0.322, 0.786, 21.573], [9.566, 4.29, 19.993], [5.564, 7.787, 21.571], [3.147, 9.544, 18.412], [0.323, 4.287, 21.574], [10.4, 10.429, 13.654], [0.32, 7.785, 21.577], [0.367, 9.523, 18.42], [1.469, 6.033, 21.997], [8.282, 9.517, 17.951], [1.469, 2.54, 21.99], [6.002, 5.612, 13.513], [5.746, 2.333, 17.66], [7.471, 2.825, 16.562], [2.905, 6.038, 20.465], [8.155, 9.538, 20.475], [4.272, 2.539, 21.935], [9.824, 5.936, 14.501], [6.713, 2.538, 21.994], [6.226, 4.426, 16.511], [10.143, 9.478, 16.089], [8.157, 2.538, 20.473], [9.787, 7.892, 17.775], [2.904, 2.539, 20.46], [3.218, 6.022, 18.204], [8.425, 2.298, 18.27], [9.567, 7.785, 19.992], [5.693, 6.097, 18.166], [2.223, 5.831, 16.498], [9.711, 1.687, 14.059], [4.314, 7.786, 19.983], [0.942, 4.396, 16.703], [0.929, 1.201, 17.276], [7.786, 0.344, 13.528], [6.854, 9.484, 16.862], [7.062, 7.072, 12.524], [8.598, 2.876, 12.668], [7.425, 4.227, 13.807], [3.282, 8.319, 14.494], [6.74, 8.91, 12.052]]}, "structure_after_r2SCAN": {"cell_angstrom": [10.5, 10.5, 27.0], "elements": "O O O O Si Si O Si Si Si Si O O Si O O O O Si O O O Si O O O Si Si O Si Si Si Si O O O O Si O O O Si O Si O O O O Si O O O O O O Si Si O Si O O O O O Si O O O O Si O O Hf O O O O O O O O O O O O O O Hf O Hf O Hf O O Hf O O O O O Hf Hf O Hf O O O O O Hf O Hf Hf Hf O Hf O Hf O Hf O O O O O O Hf Hf Hf O Hf O O O Hf Hf Hf O O O O Hf Hf O O O O Al Mg O Mg Al O", "tags": "111001101011111101001001001001000101011101111011100000110100111010100101112111121122211222112212121121212222222112221212121211122212112121121112111111111", "positions_angstrom": [[1.632, 3.361, 10.616], [1.88, 9.341, 14.81], [1.196, 6.094, 10.57], [1.158, 9.436, 7.079], [10.282, 9.322, 7.885], [5.376, 5.026, 12.26], [3.276, 1.014, 16.243], [3.871, 9.848, 6.393], [2.794, 5.856, 13.434], [7.702, 5.45, 6.345], [3.653, 0.315, 9.256], [3.442, 7.341, 9.988], [3.584, 4.342, 16.157], [6.445, 1.095, 14.227], [3.918, 9.42, 13.132], [1.389, 5.392, 14.08], [6.388, 6.367, 6.145], [0.408, 0.992, 11.249], [8.786, 3.986, 8.738], [4.925, 8.612, 6.223], [10.256, 4.48, 9.126], [4.45, 1.598, 8.715], [5.206, 7.167, 6.906], [9.167, 9.635, 11.592], [5.641, 7.363, 8.471], [8.546, 9.056, 5.305], [2.115, 7.389, 10.966], [4.771, 2.083, 7.201], [7.656, 3.997, 5.61], [1.232, 4.695, 9.721], [1.164, 9.407, 5.467], [3.706, 4.853, 7.801], [9.131, 0.048, 5.708], [4.697, 5.042, 9.076], [3.899, 6.18, 6.866], [8.02, 3.488, 10.051], [9.299, 10.493, 7.338], [7.575, 2.75, 11.408], [5.292, 1.03, 13.086], [3.799, 4.804, 12.648], [9.624, 7.906, 7.425], [0.116, 9.889, 10.953], [2.646, 7.106, 12.441], [7.721, 10.249, 12.004], [4.333, 10.317, 10.655], [0.422, 7.996, 5.059], [2.2, 0.949, 9.565], [5.633, 6.225, 11.083], [4.851, 6.567, 9.671], [3.931, 3.467, 6.97], [6.352, 2.299, 7.069], [4.395, 0.877, 6.158], [0.125, 0.099, 5.002], [2.744, 9.601, 5.208], [7.379, 1.148, 11.141], [1.815, 1.756, 10.917], [9.46, 7.758, 5.789], [1.354, 8.82, 11.187], [7.792, 2.586, 6.416], [8.871, 6.288, 5.569], [6.23, 3.657, 11.881], [2.902, 1.376, 12.077], [3.732, 8.607, 16.246], [8.246, 1.367, 5.426], [4.109, 0.238, 12.256], [8.867, 2.793, 7.627], [3.444, 6.705, 14.685], [2.251, 5.004, 8.5], [7.91, 5.144, 7.95], [0.277, 9.294, 14.511], [3.472, 9.816, 7.981], [10.384, 9.556, 9.414], [2.047, 2.875, 16.271], [6.306, 0.36, 15.663], [1.564, 9.786, 21.936], [8.559, 6.537, 18.297], [1.16, 7.598, 16.946], [9.054, 7.226, 15.931], [10.451, 7.902, 13.829], [6.807, 6.287, 21.938], [6.471, 8.085, 16.417], [8.675, 5.95, 13.037], [1.879, 8.035, 20.119], [9.622, 9.79, 21.886], [9.619, 6.294, 21.893], [8.992, 1.624, 15.865], [0.938, 2.597, 14.607], [5.66, 1.038, 21.507], [4.409, 4.545, 19.926], [8.251, 6.291, 20.417], [5.729, 9.914, 18.071], [4.785, 8.075, 17.87], [4.409, 1.038, 19.921], [7.135, 4.54, 20.123], [7.401, 6.316, 16.748], [7.134, 1.039, 20.122], [6.766, 2.64, 14.592], [4.365, 6.298, 21.884], [8.619, 4.607, 15.473], [3.299, 2.811, 18.249], [5.663, 4.539, 21.51], [4.502, 1.078, 17.831], [7.133, 8.039, 20.125], [4.773, 4.455, 17.807], [1.882, 1.038, 20.119], [9.661, 1.039, 19.932], [9.621, 2.789, 21.888], [6.808, 9.789, 21.939], [1.88, 4.541, 20.113], [2.997, 9.787, 20.403], [4.366, 9.79, 21.876], [9.726, 0.901, 17.786], [1.907, 9.93, 16.856], [0.417, 1.037, 21.514], [9.66, 4.541, 19.934], [5.659, 8.038, 21.511], [3.229, 9.811, 18.352], [0.417, 4.538, 21.514], [10.476, 10.576, 13.606], [0.414, 8.036, 21.517], [0.458, 9.757, 18.354], [1.563, 6.284, 21.937], [8.379, 9.755, 17.872], [1.564, 2.791, 21.93], [6.138, 5.727, 13.474], [5.838, 2.561, 17.621], [7.559, 3.027, 16.523], [3.0, 6.289, 20.405], [8.249, 9.789, 20.415], [4.366, 2.79, 21.875], [9.913, 6.091, 14.485], [6.808, 2.789, 21.934], [6.337, 4.639, 16.467], [10.253, 9.635, 16.023], [8.251, 2.789, 20.413], [9.885, 8.12, 17.714], [2.998, 2.79, 20.401], [3.312, 6.244, 18.134], [8.524, 2.548, 18.218], [9.662, 8.036, 19.933], [5.787, 6.322, 18.111], [2.297, 6.021, 16.446], [9.771, 1.814, 14.044], [4.409, 8.037, 19.923], [1.045, 4.576, 16.724], [1.007, 1.421, 17.187], [7.81, 0.443, 13.531], [6.933, 9.713, 16.828], [7.176, 7.163, 12.471], [8.656, 2.965, 12.629], [7.559, 4.366, 13.762], [3.411, 8.528, 14.512], [6.762, 8.994, 12.049]]}, "run_times": ["melt and quench of 2 cells with the learned potential PET-MAD, 64 runs (153 atoms): 1,910 to 5,342 s each on 4 vCPUs (AMD EPYC, Intel Xeon).", "r²SCAN relaxation, 128 runs (153 atoms): 105 to 599 s each on 16 vCPUs (AMD EPYC, Intel Xeon).", "HSE06 single point, 3 runs (153 atoms): 315 to 392 s each on 16 vCPUs (AMD EPYC)."]}